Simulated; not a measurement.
{"formula": "TaFeB4", "space_group": "P6/mmm", "property": "relaxed structure and formation energy", "method": {"name": "r²SCAN", "program": "dft", "known_error": "On magnetic metals in our tests, it missed measured formation enthalpies by 0.08 eV per atom and volumes by 2% on average. Its competing phases and elements may have used any of our builds. Put on one zero, their energies agreed within 0.13 meV per atom in nine of ten, but about one magnetic run in fifty ended in another state."}, "notes": ["A learned potential took the relaxation's first steps, and DFT finished it. No distortion of lower symmetry was looked for, except any that an order of spins or orbitals brings, so the crystal may be unstable against one.", "The values with spin–orbit coupling rest on a further run, with no atom moved and the spins started along c. All the others leave it out.", "The hull is built from a list of measured and predicted phases of these elements, in the same method. Most of those were relaxed by a learned potential and then loosely by DFT, which in a few left the potential's cell as it was.", "In our tests the cohesive energies of 22 transition metals missed by 0.4 eV per atom on average, and a compound carries its elements' errors in proportion.", "The states at the Fermi level are averaged over about 0.1 eV.", "The formation energy is relative to bcc Ta, ferromagnetic bcc Fe and α-rhombohedral B.", "Our list of phases has no other structure of this formula, so none was compared.", "r²SCAN puts the magnetic metals Cr, Fe and Co too low in energy beside many of their compounds, so one that has been made can seem unstable, most of all where that element is among its competing phases. In our tests, the formation energies of CoSb, Co₂P, Zr₂Co, HfCo₂, FeGe, FeSi and Cr₃Si lay about 0.1 to 0.2 eV per atom above measured ones, but those of Pt's alloys with Cr or Fe (CrPt₃, FePt, FePt₃ and Fe₃Pt) lay about as far below.", "r²SCAN can give a metal moments that are too large, or that the real one lacks, and can choose the wrong order."], "caution": "Some of these results are doubtful; see the notes after them.", "values": {"formation_energy_eV_per_atom": -0.358, "energy_above_hull_meV_per_atom": 133, "cohesive_energy_eV_per_atom": 6.59, "band_gap_eV": 0.0, "states_at_fermi_level_per_eV_per_atom": 0.2, "unenhanced_sommerfeld_coefficient_mJ_per_K2_per_mol_of_atoms": 0.47, "density_g_per_cm3": 9.07, "volume_Å3_per_atom": 8.55, "magnetic_order": "antiferromagnetic", "kind_of_order_is_decided_in_this_method": true, "net_moment_μB_per_formula_unit": 0.0, "formation_energy_with_spin_orbit_eV_per_atom": -0.356, "band_gap_with_spin_orbit_eV": 0.0, "states_at_fermi_level_with_spin_orbit_per_eV_per_atom": 0.2, "dimensions_of_bonding": 3, "is_polar": false, "nearest_neighbours_Å": {"B–B": 1.76, "Fe–B": 2.33, "Ta–B": 2.43}, "neighbours": {"Ta": "12 B at 2.43 Å, 6 Ta at 3.04 Å and 2 Fe at 3.20 Å", "Fe": "12 B at 2.33 Å, 6 Fe at 3.04 Å and 2 Ta at 3.20 Å", "B": "3 B at 1.76 Å, 3 Fe at 2.33 Å and 3 Ta at 2.43 Å"}, "lowest_mixture_of_other_formulas": [{"formula": "Ta5B12", "space_group": "R-3m", "share_of_atoms": 0.567, "formation_energy_eV_per_atom": -0.711, "structure_is_from": "our own calculations"}, {"formula": "FeB", "space_group": "Cmcm", "share_of_atoms": 0.333, "formation_energy_eV_per_atom": -0.265, "structure_is_from": "the Materials Project"}, {"formula": "B", "share_of_atoms": 0.1}], "energy_above_that_mixture_meV_per_atom": 133}, "structure": {"cell": {"a": 3.04, "c": 6.41}, "sites": [["Ta", "1a", 0, 0, 0], ["Fe", "1b", 0, 0, 0.5], ["B", "4h", "1/3", "2/3", 0.2613]], "relaxed_in": "r²SCAN", "before_relaxation": {"source": "a calculated one from the Open Quantum Materials Database", "space_group": "P6/mmm", "cell": {"a": 3.094, "c": 5.886}, "sites": [["Ta", "1a", 0, 0, 0], ["Fe", "1b", 0, 0, 0.5], ["B", "4h", "1/3", "2/3", 0.278]]}}, "notes_on_the_results": {"notes": ["In its magnetic order, a distortion strains the crystal by up to 0.2%, which is averaged out in the structure that is given.", "It has no gap, as the valence and conduction bands overlap, by at least 0.45 eV.", "With spin–orbit coupling it has no gap, as the valence and conduction bands overlap by at least 0.39 eV. Without it there is none, as they overlap by at least 0.45 eV. The two overlaps come from different k-points, so a change in them needn't all be the coupling's."]}, "run_times": {"relaxation_and_ground_state": ["The learned potential PET-OMat, first guess at the structure, which DFT may not use (6 atoms): 9 s on 4 vCPUs (Intel Xeon).", "r²SCAN single point, 20 runs: from 6 s (6 atoms, 1,568 k-points, light settings) to 42 s (12 atoms, 676 k-points, spin-polarised, light settings) on 4 vCPUs (Intel Xeon), summing to 4.8 min.", "r²SCAN single point, 12 runs (spin-polarised): from 6 s (12 atoms, 686 k-points, light settings) to 35 s (24 atoms, 384 k-points, light settings) on 16 vCPUs, summing to 2.4 min.", "r²SCAN relaxation, 2 runs (6 atoms, 8 steps): 14 s (1,008 k-points) and 34 s (864 k-points, spin-polarised) on 4 vCPUs (Intel Xeon).", "r²SCAN relaxation, 8 runs (spin-polarised): from 9 s (12 atoms, 432 k-points, 2 steps) to 64 s (12 atoms, 1,024 k-points, 6 steps) on 16 vCPUs, summing to 2.8 min.", "r²SCAN single point, 3 runs (spin-polarised, light settings): from 20 s (12 atoms, 576 k-points) to 21 s (6 atoms, 1,008 k-points) on 4 vCPUs (Intel Xeon), summing to 61 s.", "r²SCAN single point with band energies, 4 runs (12 atoms, 1,024 k-points, spin-polarised): from 8 s (bands at 27 k-points) to 41 s (bands at 1,166 k-points) on 16 vCPUs, summing to 75 s.", "r²SCAN single point with density of states (12 atoms, 288 k-points, 2,304-point k-mesh for the density of states, spin-polarised): 8 s on 16 vCPUs (AMD EPYC).", "r²SCAN+SOC single point with density of states (12 atoms, 288 k-points, 2,304-point k-mesh for the density of states): 23 s on 16 vCPUs (AMD EPYC).", "r²SCAN+SOC single point with band energies (12 atoms, 288 k-points, bands at 13 k-points): 11 s on 16 vCPUs (AMD EPYC).", "Together these used 2.4 vCPU-hours."]}}